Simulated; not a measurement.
{"formula": "BaHfS3", "space_group": "P4/mbm", "property": "refractive index and optical absorption", "method": {"name": "r²SCAN by independent particles, moved to HSE06's gap, without excitons, local fields, phonons or spin–orbit coupling", "program": "dft", "known_error": "In our tests on 54 crystals with direct gaps over 1.2 eV, it missed the refractive index measured below the gap by 3% on average, while Abbe numbers were about a quarter too high, and absorption near the edge was often only half the measured."}, "notes": ["The onsets share the error of HSE06's gap. In our tests on 150 semiconductors to which it gave 1 to 4 eV, HSE06 missed the measured gap by 0.3 eV on average, and was up to about 1 eV too narrow in ionic ones.", "The remaining notes are on the crystal's structure and ground state.", "The gap in r²SCAN is typically 20 to 30% too narrow, by our tests."], "caution": "Some of these results are doubtful; see the notes after them.", "values": {"refractive_index_at_long_wavelengths": 2.71, "electronic_permittivity": 7.34, "refractive_index_at_589_nm": 3.23, "refractive_index_at_589_nm_by_polarisation": {"across c": 3.24, "along c": 3.19}, "birefringence_at_long_wavelengths": 0.0, "birefringence_at_589_nm": 0.059, "abbe_number": null, "onset_of_direct_absorption_at_1_per_μm_eV": 2.0, "onset_above_band_gap_eV": 0.37, "onset_of_direct_absorption_at_10_per_μm_eV": 2.46, "direct_absorption_at_589_nm_per_μm": 2.1, "efficiency_of_an_ideal_solar_cell_0.5_μm_thick_by_direct_absorption_percent": 18.3}, "structure": {"cell": {"a": 6.971, "c": 5.08}, "sites": [["Ba", "2c", 0, 0.5, 0.5], ["Hf", "2a", 0, 0, 0], ["S", "2b", 0, 0, 0.5], ["S", "4g", 0.2019, 0.7019, 0]], "relaxed_in": "r²SCAN", "starting_structure": "a calculated one from the Alexandria database"}, "ground_state": {"method": "r²SCAN", "program": "dft", "energy_above_hull_meV_per_atom": 11, "magnetic_order": "none"}, "notes_on_the_results": {"notes": ["Every transition is moved up by 0.47 eV, which makes the least direct gap 1.85 eV, as in HSE06. The band gap in HSE06 is 1.63 eV, and without phonons nothing is absorbed between the two.", "The transition across r²SCAN's least direct gap, at Γ, is weak: its Kane energy 2|p|²/m is 0.36 eV, as a mean over polarisations (0.00 across c and 1.1 along c). Several states lie at each end, and the Kane energy is summed over those at one end. The first transition at that point whose mean Kane energy is 1 eV or more lies 0.11 eV higher.", "Some polarisation reaches 1 per μm at 1.93 eV, and at 2.03 eV all of them do, a spread of 0.10 eV. By axis, it is first reached at 2.03 eV across c and 1.93 eV along c.", "Up to 9 eV, the mean ε₂, smoothed by 0.1 eV, has peaks of 9.3 at 4.6 eV, 6.6 at 6.6 eV and 6.5 at 7.5 eV.", "Light of 589 nm lies above the direct gap, so the index there is the real part of a complex one, which we haven't tested and which can change fast with the wavelength. The mean index rises by 0.3373 from 656 to 486 nm, for an Abbe number of 6.6, which doesn't count, since the crystal absorbs at or near those wavelengths.", "Sunlight (AM1.5G) offers 24.6 mA/cm² above the band gap of 1.63 eV, of which a film 500 nm thick on a mirror, with no reflection at its front, absorbs 15.0 by direct transitions. With only the radiative loss of a perfect absorber with that gap, a film's efficiency would be 18.3%.", "Spin–orbit coupling, which is left out, narrows the least direct gap by 0.14 eV, and may move the onsets by as much.", "The remaining notes are on the crystal's structure and ground state.", "The crystal lies 11 meV per atom above another structure of this formula, one from the Materials Project in space group Pnma."]}, "run_times": {"this_property": ["HSE06 single point with band energies (10 atoms, 64 k-points, bands at 2 k-points): 22 s on 16 vCPUs (AMD EPYC).", "r²SCAN single point with independent-particle optics (10 atoms, 72 k-points, 36-point k-mesh for the optics, 120 bands, k·p interpolation between the k-points): 53 s on 4 vCPUs (AMD EPYC).", "r²SCAN single point with independent-particle optics (10 atoms, 72 k-points, 1 k-point for the optics, 36 empty bands): 14 s on 4 vCPUs (AMD EPYC).", "Together these used 10 vCPU-minutes."]}}